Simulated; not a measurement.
{"formula": "Ba2NdNbO6", "space_group": "Fm-3m", "property": "elastic stiffness", "method": {"name": "r²SCAN, from the stresses under strains of about 1% with the atoms relaxed, at 0 K", "program": "our DFT code", "known_error": "In our tests of r²SCAN on semiconductors and insulators without moments, the bulk modulus was typically 6% from the measured one (167 crystals), and the shear modulus 4%, mostly too high (57)."}, "notes": ["The constants are the independent ones, in Voigt's notation.", "The first three moduli are a polycrystal's, as Hill's means of Reuss's and Voigt's bounds, and they give the sound speeds and the Debye temperature. The hydrostatic bulk modulus is a single crystal's, in the limit of zero pressure. The minimum conductivity is Cahill's estimate of what vibrations alone would carry in the same solid fully disordered, at high temperature, and isn't the crystal's.", "An elastically stable crystal can still have unstable vibrations.", "With 4f held in the core, any softening from those electrons' order or their response to a strain is left out. In our tests on 19 such crystals of trivalent lanthanides, eight of them elements, the bulk modulus was typically 4% from the measured one.", "The remaining notes are on the crystal's structure and ground state.", "A real form can lie above another if it is made at high pressure or temperature. DFT can also misrank two forms, as r²SCAN puts rutile above anatase, and hcp Co above bcc.", "Nd is calculated as trivalent, with its 4f electrons held in the core, so their moment and levels are left out. Its PAW file is pslibrary's, regenerated with an added f projector that was set by agreement with VASP.", "The gap in r²SCAN is usually too narrow, but the 4f levels that are left out, above all Pr's and Tb's, can really lie inside a wide gap, and make the real one narrower still."], "caution": "The crystal's structure or ground state is in some doubt; see the notes after the results.", "values": {"bulk_modulus_GPa": 141, "shear_modulus_GPa": 64.3, "young_modulus_GPa": 167, "poisson_ratio": 0.3, "elastically_stable": true, "elastic_constants_GPa": {"C11": 289, "C12": 67.0, "C44": 44.0}, "density_g_per_cm3": 6.28, "hydrostatic_bulk_modulus_GPa": 141, "bulk_modulus_bounds_GPa": [141, 141], "shear_modulus_bounds_GPa": [58.0, 70.7], "universal_anisotropy_index": 1.1, "bulk_over_shear_modulus": 2.19, "young_moduli_along_x_y_z_GPa": [263, 263, 263], "linear_compressibilities_along_x_y_z_per_TPa": [2.37, 2.37, 2.37], "longitudinal_sound_speed_km_per_s": 6.01, "transverse_sound_speed_km_per_s": 3.2, "mean_sound_speed_km_per_s": 3.58, "debye_temperature_K": 422, "minimum_lattice_thermal_conductivity_W_per_m_K": 1.1}, "measured": ["Measured: density 6.534 g/cm³."], "structure": {"cell": {"a": 8.631}, "sites": [["Ba", "8c", 0.25, 0.25, 0.25], ["Nd", "4a", 0, 0, 0], ["Nb", "4b", 0.5, 0.5, 0.5], ["O", "24e", 0.2691, 0, 0]], "relaxed_in": "r²SCAN", "starting_structure": "a calculated one from the Materials Project"}, "ground_state": {"method": "r²SCAN", "program": "our DFT code", "energy_above_hull_meV_per_atom": 17, "magnetic_order_without_4f_moments": "none"}, "notes_on_the_results": {"notes": ["The remaining notes are on the crystal's structure and ground state.", "The crystal lies 17 meV per atom above another structure of this formula, a measured one (COD 1528499) in space group C2/m."]}, "run_times": {"this_property": ["Our DFT code, r²SCAN relaxation in a fixed cell for the elastic constants, 3 runs (10 atoms, 5×5×5 k-mesh): from 12 s (1 step) to 17 s (4 steps) on 4 vCPUs (Intel Xeon), summing to 45 s."]}}